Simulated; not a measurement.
{"formula": "HgBeTe2", "space_group": "Pna2_1", "property": "large polarons", "method": {"name": "r²SCAN+rVV10, by Fröhlich's model and Feynman's solution of it, from the band masses, the Born charges and the vibrations at Γ, with the response to a field in r²SCAN", "program": "dft", "known_error": "In our tests on six simple semiconductors and halides, the electrons' coupling lay within 20% of the value that follows from measurements in five (listed by Devreese, arXiv:cond-mat/0004497) and was half of it in CuCl (whose measured phonon we took from memory), and holes, edges of d or f bands and compounds of Pb, Bi or Po weren't tested."}, "notes": ["Spin–orbit coupling is left out. Where an edge is made of the levels of Hg or Te, other than s levels, it can change that carrier's mass severalfold, and the other values change with the mass.", "Masses are in electron masses, at the polar phonons' energy from each band edge, and α is the Fröhlich coupling. The model leaves out short-range forces, which can trap a carrier whatever its α.", "Here k is in the reciprocal vectors of the cell that is given.", "The remaining notes are on the crystal's structure and ground state.", "The gap in r²SCAN+rVV10 is typically 20 to 30% too narrow, by our tests.", "With spin–orbit coupling a gap in r²SCAN+rVV10 is usually too narrow, so it needn't be nearer the real one than the gap without."], "caution": "Some of these results are doubtful; see the notes after them.", "values": {"electron_frohlich_coupling": null, "electron_polaron_binding_meV": null, "electron_polaron_mass_m_e": null, "hole_frohlich_coupling": null, "hole_polaron_binding_meV": null, "hole_polaron_mass_m_e": null, "mean_longitudinal_polar_phonon_meV": null}, "structure": {"cell": {"a": 7.326, "b": 8.576, "c": 7.052}, "sites": [["Hg", "4a", 0.0863, 0.1244, 0], ["Be", "4a", 0.0735, 0.6259, 0.0058], ["Te", "4a", 0.0599, 0.6013, 0.6588], ["Te", "4a", 0.1067, 0.1481, 0.6034]], "relaxed_in": "r²SCAN+rVV10", "starting_structure": "a calculated one from the Alexandria database"}, "ground_state": {"method": "r²SCAN+rVV10", "program": "dft", "energy_above_hull_meV_per_atom": 14, "magnetic_order": "none"}, "notes_on_the_results": {"notes": ["A polar vibration is so soft that the coupling depends on small errors in the forces. The lowest polar one lies at 28 cm⁻¹, and its kinetic energy is 73% Hg and 26% Te. Adding (2.5 meV)² to the square of each vibration's energy changes the coupling by more than our limit of 8%.", "ε∞ is 9.19 and ε₀ is 13.6, and 1/ε∞ − 1/ε₀, as a mean over directions, is 0.0355. The longitudinal polar modes that screen most lie between 8 and 57 meV. One mean stands for them only roughly. Of all this, only ε∞ counts as a value.", "Electrons, at Γ: the conductivity mass is 0.26, and α uses ⟨√m⟩² = 0.33. Summed over the polar modes, α is 0.65, and with a mean phonon of 16 meV the length √(ħ/2mω) is 27.4 Å. The polaron is bound by 10.2 meV, and its mass is 0.31. With the band's anisotropy, the coupling is taken to add to the polaron's mass as α = 0.85 would in a round band. By direction and band, the masses run from about 0.15 to 2.8 or more, so one mass stands for them only roughly. Another valley at a point near k = (0, 0, 0.42), 0.06 eV further from the gap, is left out. None of these numbers for the electrons counts as a value, since they rest on that soft vibration.", "Holes, at Γ: the conductivity mass is 0.53, and α uses ⟨√m⟩² = 0.50, over 2 bands. Summed over the polar modes, α is 0.80, and with a mean phonon of 16 meV the length √(ħ/2mω) is 22.1 Å. The polaron is bound by 12.6 meV, and its mass is 0.62. With the band's anisotropy, the coupling is taken to add to the polaron's mass as α = 0.92 would in a round band. By direction and band, the masses run from about 0.11 to 1.2 or more, so one mass stands for them only roughly. None of these numbers for the holes counts as a value, since they rest on that soft vibration.", "With so narrow a calculated gap, ε∞ and a light band's mass can be far off, and the polarons' values with them."]}, "run_times": {"this_property": ["r²SCAN+rVV10 finite-difference Γ-point phonons with their ground state (16 atoms, 54 k-points): 3.9 min on 16 vCPUs (AMD EPYC).", "r²SCAN DFPT permittivity and Born charges with their ground state (16 atoms, 54 k-points, further k-points of its own for the field's response): 2.5 min on 16 vCPUs (AMD EPYC).", "r²SCAN+rVV10 single point with band energies, 3 runs (16 atoms, 24 k-points): from 11 s (bands at 18 k-points) to 27 s (bands at 56 k-points) on 16 vCPUs (AMD EPYC), summing to 51 s.", "r²SCAN+rVV10 single point with band energies (16 atoms, 24 k-points, bands at 15 k-points): 35 s on 4 vCPUs (AMD EPYC).", "Together these used 2.0 vCPU-hours."]}}